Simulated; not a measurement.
{"formula": "MnSn3Br6Cl2", "space_group": "C2/m", "property": "relaxed structure and formation energy", "method": {"name": "r²SCAN+U+rVV10 (U = 1.7 eV on Mn)", "program": "dft", "known_error": "On oxides and halides with a U in our tests, it missed measured formation enthalpies by 0.03 eV per atom and volumes by 2% on average. Its competing phases and elements may have used any of our builds. Put on one zero, their energies agreed within 0.13 meV per atom in nine of ten, but about one magnetic run in fifty ended in another state."}, "notes": ["A learned potential took the relaxation's first steps, and DFT finished it. No distortion of lower symmetry was looked for, except any that an order of spins or orbitals brings, so the crystal may be unstable against one.", "The values with spin–orbit coupling rest on a further run, with no atom moved and the spins started along c. All the others leave it out.", "The hull is built from a list of measured and predicted phases of these elements, in the same method. Most of those were relaxed by a learned potential and then loosely by DFT, which in a few left the potential's cell as it was.", "The energies of the metals with a U, and of O₂, F₂ and Cl₂, each have a shift that is fitted to measured formation enthalpies.", "A label such as Sn1 counts that element's sites, in the structure's order.", "Our list of phases has no other structure of this formula, so none was compared.", "Its gap is called direct or indirect in the zone of the magnetic cell, which is twice as large as the crystal's primitive cell and folds its bands.", "In our tests on five chlorides and bromides, the gap in r²SCAN with a U was up to 1.5 eV too narrow.", "r²SCAN+U+rVV10 can choose the wrong magnetic order, or give one to a crystal that really has none."], "values": {"formation_energy_eV_per_atom": -0.956, "energy_above_hull_meV_per_atom": 77, "band_gap_eV": 2.28, "gap_is_direct": false, "least_direct_gap_eV": 2.48, "density_g_per_cm3": 4.25, "volume_Å3_per_atom": 31.33, "magnetic_order": "antiferromagnetic", "kind_of_order_is_decided_in_this_method": true, "net_moment_μB_per_formula_unit": 0.0, "formation_energy_with_spin_orbit_eV_per_atom": -0.946, "band_gap_with_spin_orbit_eV": 2.19, "dimensions_of_bonding": 3, "is_polar": false, "nearest_neighbours_Å": {"Mn–Br": 2.69, "Sn–Cl": 2.83}, "neighbours": {"Mn": "6 Br (2 at 2.69 and 4 at 2.72 Å) [MnBr₆ octahedron]", "Sn1": "2 Cl at 2.83 Å and 4 Br at 2.98 Å [SnCl₂Br₄ octahedron, angles 86 to 94°]", "Sn2": "2 Cl at 2.85 Å and 4 Br (2 at 2.95 and 2 at 2.97 Å) [SnCl₂Br₄ octahedron, angles 81 to 99°]", "Br1": "1 Mn at 2.69 Å and 2 Sn at 2.97 Å", "Br2": "1 Mn at 2.72 Å and 2 Sn at 2.95 and 2.98 Å", "Cl": "3 Sn (1 at 2.83 and 2 at 2.85 Å)"}, "lowest_mixture_of_other_formulas": [{"formula": "SnBr2", "space_group": "Pnma", "share_of_atoms": 0.75, "formation_energy_eV_per_atom": -0.832, "structure_is_from": "the Materials Project"}, {"formula": "MnCl2", "space_group": "R-3m", "share_of_atoms": 0.25, "formation_energy_eV_per_atom": -1.635, "structure_is_from": "the Materials Project"}], "energy_above_that_mixture_meV_per_atom": 77}, "structure": {"cell": {"a": 14.438, "b": 8.205, "c": 6.354, "beta": 92.74}, "sites": [["Mn", "2a", 0, 0, 0], ["Sn", "2d", 0, 0.5, 0.5], ["Sn", "4e", 0.25, 0.25, 0], ["Br", "4i", 0.1449, 0, 0.7491], ["Br", "8j", 0.0817, 0.2359, 0.2455], ["Cl", "4i", 0.3297, 0, 0.2608]], "relaxed_in": "r²SCAN+U+rVV10 (U = 1.7 eV on Mn)", "before_relaxation": {"source": "a calculated one from the Alexandria database", "space_group": "C2/m", "cell": {"a": 14.599, "b": 8.331, "c": 6.504, "beta": 92.56}, "sites": [["Mn", "2a", 0, 0, 0], ["Sn", "2d", 0, 0.5, 0.5], ["Sn", "4e", 0.25, 0.25, 0], ["Br", "4i", 0.1433, 0, 0.7613], ["Br", "8j", 0.0806, 0.2347, 0.2428], ["Cl", "4i", 0.332, 0, 0.2528]]}}, "notes_on_the_results": {"notes": ["Through its 6 Br, Mn shares edges with 4 Sn, and corners with 4 Sn. Through its 4 Br and 2 Cl, Sn1 shares corners with 4 Mn and 8 Sn (Sn–Cl/Br–Sn 128 to 129°). Through its 4 Br and 2 Cl, Sn2 shares edges with 2 Mn and 2 Sn, and corners with 4 Sn (Sn–Cl/Br–Sn 128 to 129°).", "The formation energy is relative to Mn's fitted energy, grey Sn, solid Br₂ and Cl₂'s fitted energy.", "Occupations of the d shells' natural orbitals, out of 1 for each spin, with U = 1.7 eV on Mn: Mn, majority 1.00 × 3, 0.99 × 2 and minority 0.10, 0.09, 0.03 × 2, 0.02."]}, "run_times": {"relaxation_and_ground_state": ["The learned potential PET-OMat, first guess at the structure, which DFT may not use (12 atoms): 7 s on 4 vCPUs (AMD EPYC).", "r²SCAN+U+rVV10 single point, 4 runs (12 atoms, spin-polarised): from 14 s (30 k-points, light settings) to 20 s (30 k-points) on 4 vCPUs (Intel Xeon), summing to 67 s.", "r²SCAN+U+rVV10 single point, 9 runs (spin-polarised): from 7 s (12 atoms, 48 k-points, light settings) to 28 s (24 atoms, 72 k-points) on 16 vCPUs (Intel Xeon), summing to 2.1 min.", "r²SCAN+U+rVV10 relaxation (12 atoms, 30 k-points, spin-polarised, 5 steps): 13 s on 16 vCPUs (Intel Xeon).", "r²SCAN+U+rVV10 single point with band energies, 3 runs (24 atoms, spin-polarised): from 16 s (12 k-points, bands at 10 k-points) to 78 s (72 k-points, bands at 59 k-points) on 16 vCPUs, summing to 2.3 min.", "r²SCAN+U+rVV10+SOC single point with band energies (24 atoms, 12 k-points, bands at 10 k-points): 23 s on 16 vCPUs (AMD EPYC).", "Together these used 86 vCPU-minutes."]}}